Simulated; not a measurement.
{"formula": "CoPd6Ag", "space_group": "P4/mmm", "property": "magnetic ground state among collinear orders", "method": {"name": "r²SCAN", "program": "dft", "known_error": "On metals of V to Ni other than oxides and halides in our tests, it told rightly whether a magnet has a net moment or is an antiferromagnet in 82 of 96, made strong magnets' net moments 14% too large on average, and gave moments to 13 of 22 that have no magnetic order. Its competing phases and elements may have used any of our builds. Put on one zero, their energies agreed within 0.13 meV per atom in nine of ten, but about one magnetic run in fifty ended in another state."}, "notes": ["The moments are spins alone, and a site's is that within a sphere whose radius is about 0.4 of its atom's shortest bond.", "A label such as Pd1 counts that element's sites, in the structure's order.", "r²SCAN puts the magnetic metals Cr, Fe and Co too low in energy beside many of their compounds, so one that has been made can seem unstable, most of all where that element is among its competing phases.", "Plain r²SCAN's moments in the antiferromagnetic metals that we tested were about right where the measured ones are large, but 1 to 2 μB too high where those are about 2 μB or less. Plain r²SCAN also gives moments, small or large, to many metals that have no magnetic order."], "caution": "Some of these results are doubtful; see the notes after them.", "values": {"magnetic_order": "antiferromagnetic", "kind_of_order_is_decided_in_this_method": false, "net_moment_μB_per_formula_unit": 0.0, "site_moments_μB": {"Co": [2.34, -2.34], "Pd1": [0.31, -0.31], "Pd3": [0.21, -0.21]}, "list_of_orders": [{"order": "the ground state's order (spins opposed in none of the Co–Co pairs at 3.90 Å and all at 7.81 Å)", "energy_meV_per_magnetic_atom": -8.3}, {"order": "parallel spins", "energy_meV_per_magnetic_atom": 0}, {"order": "spins opposed in half of the Co–Co pairs at 3.90 Å and all at 7.81 Å", "energy_meV_per_magnetic_atom": 37}, {"order": "spins opposed in half of the Co–Co pairs at 3.90 Å and none at 7.81 Å", "energy_meV_per_magnetic_atom": 44}, {"order": "spins opposed in all of the Co–Co pairs at 3.90 Å and all at 7.81 Å", "energy_meV_per_magnetic_atom": 75}]}, "structure": {"cell": {"a": 3.903, "c": 7.815}, "sites": [["Co", "1a", 0, 0, 0], ["Pd", "1c", 0.5, 0.5, 0], ["Pd", "1d", 0.5, 0.5, 0.5], ["Pd", "4i", 0, 0.5, 0.2395], ["Ag", "1b", 0, 0, 0.5]], "relaxed_in": "r²SCAN", "starting_structure": "a calculated one from the Alexandria database"}, "ground_state": {"method": "r²SCAN", "program": "dft", "energy_above_hull_meV_per_atom": 25}, "notes_on_the_results": {"notes": ["By their coarse meshes of k-points, the list's energies can be several meV off.", "The magnetic order is undecided, since the lowest states are too close to rank with confidence. One of them has a net moment of 3.9 μB per formula unit, and the values are for another. Spins are parallel out to 5.52 Å, and opposed in 1/3 of the Co–Co pairs at 7.81 Å and in half at 8.73 Å. The spins form alternating (001) layers, 7.8 Å apart.", "This is the lowest state found from eight collinear starts. The list's distances and energies, per Co, are from rougher runs with fewer k-points, on the structure relaxed from parallel spins. With the full k-points, and relaxed only where that promised a gain, this state lies 1.7 meV per Co below parallel spins. Relaxing this order promised next to no gain, so its structure is the one to which the parallel start relaxed. The list leaves out further states, from +92 up."]}}